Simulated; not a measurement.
{"formula": "BaRh4Sn6", "space_group": "I-42m", "property": "Mössbauer parameters", "of": {"nucleus": "119Sn"}, "method": {"name": "r²SCAN", "program": "dft", "known_error": "In our tests its isomer shifts missed 27 measured ones by 0.12 mm/s on average, and its splittings were typically a quarter off, and too large for tin(II)."}, "notes": ["The parameters are for atoms at rest. Velocities are for the γ ray of 23.87 keV. The splitting has the sign of eQVzz, for the excited level's tabulated quadrupole moment Q of −132 mb (Stone, IAEA, INDC(NDS)-0833, 2021). A site's number counts its element's sites in the structure's order.", "The isomer shift is against CaSnO₃ or SnO₂, from the density at the nucleus by a straight line that is fitted to the measured shifts of 27 sites. How well it ranks similar crystals hasn't been tested.", "Spin–orbit coupling is left out, which can move the gradients at and beside Sn. In our tests it moved some heavy elements' by next to nothing, and Bi's in Bi₂Se₃ by over half."], "structure": {"cell": {"a": 7.083, "c": 9.674}, "sites": [["Ba", "2a", 0, 0, 0], ["Rh", "8i", 0.1728, 0.1728, 0.4152], ["Sn", "4c", 0, 0.5, 0], ["Sn", "8i", 0.1762, 0.1762, 0.6962]], "relaxed_in": "r²SCAN", "starting_structure": "a calculated one from the Open Quantum Materials Database"}, "values": {"sites": {"Sn1": {"isomer_shift_mm_per_s": 1.93, "quadrupole_splitting_mm_per_s": -2.27, "Vzz_1e21_V_per_m2": 27.4, "asymmetry": 0.04, "Vzz_axis": "along c"}, "Sn2": {"isomer_shift_mm_per_s": 1.97, "quadrupole_splitting_mm_per_s": 2.06, "Vzz_1e21_V_per_m2": -24.7, "asymmetry": 0.19, "Vzz_axis": "towards a neighbouring Rh"}}, "mean_isomer_shift_mm_per_s": 1.95}, "ground_state": {"method": "r²SCAN", "program": "dft", "energy_above_hull_meV_per_atom": 0, "magnetic_order": "none"}, "notes_on_the_results": {"notes": ["By Löwdin's projections, Sn1's valence shell holds 1.39 s and 2.54 p electrons, of which the p orbital along the axis of Vzz holds 0.65 electrons, and the two across it 0.94 each on average; Sn2's valence shell holds 1.41 s and 2.54 p electrons, of which the p orbital along the axis of Vzz holds 1.01 electrons, and the two across it 0.77 each on average. These counts move charge from anions to cations, so they compare only between sites with like neighbours, and to about 0.03 electron. In our tests such counts followed large changes of a gradient, but not always those of about 10%. In a few test crystals an s electron was worth about +3.6 mm/s of shift, and a p electron −0.4."]}, "run_times": {"this_property": ["r²SCAN single point with electric field gradients (11 atoms, 9×9×9 k-mesh): 11 s on 16 vCPUs (AMD EPYC).", "r²SCAN single point with electric field gradients (11 atoms, 7×7×7 k-mesh): 33 s on 4 vCPUs (AMD EPYC).", "r²SCAN single point (11 atoms, 7×7×7 k-mesh): 36 s on 4 vCPUs (AMD EPYC).", "Together these used 7.5 vCPU-minutes."]}}